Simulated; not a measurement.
{"material": "amorphous SiO₂/largely crystalline HfO₂ with an oxide layer of 75% Ho and 25% Gd", "family": "dipole layers between amorphous silica and largely crystalline hafnia", "design": {"dopant": "Ho", "codopant": "Gd", "share": 25}, "added_cations_1e14_per_cm2": {"Gd": 1.81, "Ho": 5.44}, "method": "Learned potentials made this structure. NEP89 quenched the two films, and PET-MAD relaxed them, and then, with every mass set to 25 u, melted the middle of the stack at 5000 K, held it at 3200 K for 4.5 ps, cooled it to 1400 K in 9 ps and then to 100 K, and relaxed it. r²SCAN in VASP at 420 eV (PAW, Γ point, dipole correction) then relaxed it for up to 12 steps, towards 0.12 eV/Å. Atoms tagged 0 stayed where the potentials put them, and those tagged 2 moved as one body. A threshold shift is the vacuum step of a blank, which is the same stack with a layer of HfO₂, less this stack's. The learned potential is poor for open 4f shells, so it melted Y in place of Gd, and only the DFT relaxation tells the two apart. There Gd is trivalent, with its 4f electrons held in the core, so their levels are left out of the gap. The learned potential is poor for open 4f shells, so it melted Y in place of Ho, and only the DFT relaxation tells the two apart. There Ho is trivalent, with its 4f electrons held in the core, so their levels are left out of the gap. Our DFT code has no PAW file of Eu, Gd or Yb with 4f in the core, so VASP calculated these cells. The undoped ones are our DFT code's.", "check_against_measurements": "This method missed its check: for six elements, differences between mean shifts were 0.32 V off, where 0.25 was allowed and predicting no change gives 0.44. That supports a large change's direction, and not its size. The other quantities are unchecked. Measured with Gd alone, in other stacks: about −0.35 V from a cap of unknown dose, though +0.11 V without the gate's silicon overlayer (Caraveo-Frescas et al., Applied Physics Letters, 2012). No measured shift was compared for Ho.", "limits": "There is no silicon channel, gate metal or fixed charge, and the layer was put at the interface by hand. The potentials have no explicit long-range electrostatics. PET-MAD's energies favour large dipoles more than r²SCAN's do, so it probably exaggerates differences between layers. The slab's free faces can set its gap. The melt's height is fixed by an assumed volume for each oxide, which the added thickness mostly repeats.", "note": "This is one small glass. Its step scatters from glass to glass by 0.6 to 1.2 V, depending on the layer, so only the mean of many is a prediction. A state's shares are of its weight inside VASP's PAW spheres, and another division would give other shares.", "caution": "Some of these results are doubtful; see the notes after them.", "zero_of_the_shifts": "The blank only adds HfO₂ to HfO₂, which should shift nothing, yet its vacuum step lies 0.26 ± 0.05 V from that of the stack with no layer, for an unknown cause. So the zero of these shifts is unsure by about that much, and those from the blank were mostly more negative than the measured ones. This layer's mean shift is negative from the blank and positive from the stack with no layer, so the calculation doesn't show which way it moves a threshold.", "threshold_shift_of_all_cells_V": {"mean": -0.245, "standard_error": 0.076, "cells": 127, "mean_from_the_stack_with_no_layer": 0.015}, "r2SCAN": {"vacuum_step_hafnia_less_silica_eV": -1.158, "slab_gap_eV": 4.058, "highest_filled_state_shares": {"O": 0.92, "Si": 0.0, "Hf": 0.02, "Ho": 0.03, "Gd": 0.03}, "lowest_empty_state_shares": {"O": 0.14, "Si": 0.0, "Hf": 0.85, "Ho": 0.0, "Gd": 0.0}, "threshold_shift_V": -0.46, "largest_force_left_eV_per_angstrom": 0.239, "dopants": {"Gd": {"effective_coordination_number": 5.1, "oxygen_bond_angstrom": 2.27, "share_of_its_oxygens_on_Si": 0.22, "share_of_its_oxygens_on_Hf": 0.67}, "Ho": {"effective_coordination_number": 5.09, "oxygen_bond_angstrom": 2.235, "share_of_its_oxygens_on_Si": 0.38, "share_of_its_oxygens_on_Hf": 0.54}}, "Si_O_Si_bridges": 43, "oxygens_on_one_Si": 10, "O_O_bonds": 0}, "structure_from_the_learned_potentials": {"cell_angstrom": [10.5, 10.5, 29.0], "elements": "O O O O Si O Si O O O O O Si O O Si Si Si O Si Si O O O Si O Si O O Si O O O Si O O O O O Si Si O O Si O O O O O Si Si O O O O O O Si Si O Si O O O Si Si O O Si O O Si O O Hf Hf O O O O O O O O O Hf Hf O Hf O Hf Hf Hf Hf O O Hf O Hf O O O O O O O O Hf Hf O Hf Hf Hf O O O Hf O O O O O O Hf O Hf O O O O O O Hf Hf O O O Hf O O O O Hf Hf Ho O O O O Ho O O O Ho O O Ho O O O Gd Ho Ho Gd", "tags": "10110000110111101011100100001110110111110001000101110100000011100101001011211212112221121211122221221211121222221122222121121111121221211112221211111111111111111111", "positions_angstrom": [[5.883, 7.069, 9.995], [8.443, 6.073, 7.798], [10.101, 1.402, 14.488], [6.595, 5.551, 12.254], [9.724, 2.888, 8.279], [2.887, 0.908, 7.984], [4.263, 3.494, 6.952], [10.034, 6.24, 5.788], [0.872, 9.156, 10.03], [0.901, 3.083, 12.495], [4.219, 4.968, 6.285], [9.654, 6.498, 10.349], [3.343, 1.867, 9.271], [4.827, 4.996, 10.211], [3.568, 7.196, 13.362], [7.697, 0.242, 5.809], [1.608, 1.826, 11.872], [8.454, 5.959, 6.165], [7.613, 0.622, 14.209], [2.649, 7.313, 12.054], [3.898, 2.289, 13.811], [3.634, 6.554, 8.146], [2.22, 6.694, 5.982], [2.146, 2.117, 10.356], [1.938, 1.7, 6.897], [7.77, 4.581, 5.574], [6.352, 8.117, 6.068], [4.83, 7.526, 5.924], [4.982, 2.501, 12.616], [5.379, 1.367, 11.494], [8.672, 0.996, 12.025], [3.028, 2.708, 6.196], [8.916, 8.696, 8.843], [8.937, 5.524, 9.249], [8.655, 2.882, 7.092], [9.101, 1.898, 9.477], [7.581, 4.938, 9.916], [8.618, 5.645, 15.991], [4.366, 1.286, 15.028], [8.044, 1.198, 10.501], [7.491, 9.409, 8.452], [9.236, 10.458, 5.365], [0.541, 7.594, 7.883], [0.758, 9.416, 11.613], [6.641, 9.567, 5.336], [3.904, 3.24, 8.544], [10.012, 4.357, 8.914], [6.713, 2.044, 10.838], [6.643, 8.289, 7.651], [4.357, 6.472, 9.621], [8.705, 1.697, 13.621], [2.208, 8.918, 12.194], [7.672, 0.173, 7.443], [10.076, 8.41, 12.17], [0.144, 10.117, 7.65], [0.609, 8.67, 5.482], [5.844, 3.1, 6.78], [0.024, 8.908, 8.731], [0.727, 7.261, 6.282], [7.322, 1.73, 5.257], [10.177, 6.72, 11.886], [2.787, 1.325, 12.983], [3.315, 7.186, 10.61], [1.306, 0.767, 5.725], [0.179, 10.134, 6.02], [6.309, 5.574, 10.696], [0.671, 2.4, 7.698], [1.285, 6.46, 12.027], [3.73, 6.478, 6.549], [7.495, 7.1, 5.523], [4.449, 1.142, 10.177], [7.357, 3.101, 6.163], [8.021, 1.886, 16.703], [10.083, 5.423, 20.069], [7.325, 7.158, 23.315], [8.812, 2.238, 18.386], [0.006, 7.053, 17.905], [8.473, 1.908, 23.743], [9.992, 9.105, 16.35], [8.799, 3.659, 21.93], [10.214, 1.946, 20.117], [2.028, 10.477, 17.663], [3.222, 5.404, 23.741], [0.825, 3.655, 21.737], [0.786, 8.907, 23.696], [5.964, 0.161, 19.647], [0.952, 0.136, 19.513], [8.474, 8.906, 23.743], [1.012, 3.748, 19.656], [6.073, 3.66, 21.73], [7.688, 5.367, 13.941], [0.564, 0.306, 16.004], [5.835, 3.542, 19.422], [7.325, 3.658, 23.317], [3.228, 8.912, 23.74], [6.032, 8.909, 23.684], [4.664, 8.91, 22.21], [4.619, 3.224, 17.838], [9.916, 8.908, 22.221], [3.228, 1.908, 23.739], [1.733, 9.627, 14.967], [3.544, 3.658, 21.922], [10.124, 8.976, 19.978], [5.385, 10.428, 12.281], [3.249, 3.655, 14.322], [3.549, 7.159, 21.93], [4.802, 0.285, 17.841], [4.664, 1.91, 22.21], [7.328, 0.157, 23.316], [0.784, 1.91, 23.698], [9.916, 1.909, 22.222], [2.078, 3.657, 23.32], [8.956, 8.907, 18.176], [1.438, 5.506, 15.16], [8.797, 7.161, 21.925], [6.028, 5.409, 23.687], [2.078, 7.158, 23.321], [6.075, 7.157, 21.728], [0.827, 7.161, 21.736], [5.353, 5.435, 20.002], [3.548, 0.161, 21.923], [7.211, 1.724, 19.444], [8.371, 3.279, 13.761], [2.082, 0.158, 23.322], [4.813, 1.871, 20.162], [6.224, 7.325, 19.568], [2.13, 2.081, 19.159], [1.741, 2.1, 16.174], [7.425, 9.43, 17.001], [0.78, 5.412, 23.688], [7.679, 4.114, 18.624], [8.47, 5.411, 23.74], [4.662, 5.408, 22.212], [3.26, 1.783, 17.509], [6.032, 1.911, 23.683], [4.852, 8.878, 20.051], [5.934, 5.632, 15.072], [9.072, 5.419, 17.878], [7.379, 9.196, 19.609], [8.801, 0.158, 21.93], [0.826, 0.157, 21.741], [6.076, 0.157, 21.73], [1.036, 7.024, 19.675], [9.912, 5.411, 22.216], [3.718, 5.744, 15.066], [5.629, 9.165, 14.832], [10.298, 3.721, 17.995], [7.911, 7.029, 18.378], [5.311, 7.404, 17.839], [3.612, 8.782, 17.976], [2.094, 8.737, 19.546], [2.96, 7.476, 16.354], [9.963, 0.408, 18.11], [0.898, 7.487, 15.762], [2.132, 5.391, 19.455], [7.705, 7.473, 14.084], [0.876, 3.543, 14.58], [0.683, 0.478, 11.853], [9.461, 5.822, 12.967], [7.367, 10.256, 9.918], [7.138, 9.289, 13.137], [3.695, 9.695, 13.906], [6.426, 0.595, 16.046], [6.743, 7.472, 16.079]]}, "structure_after_r2SCAN": {"cell_angstrom": [10.5, 10.5, 29.0], "elements": "O O O O Si O Si O O O O O Si O O Si Si Si O Si Si O O O Si O Si O O Si O O O Si O O O O O Si Si O O Si O O O O O Si Si O O O O O O Si Si O Si O O O Si Si O O Si O O Si O O Hf Hf O O O O O O O O O Hf Hf O Hf O Hf Hf Hf Hf O O Hf O Hf O O O O O O O O Hf Hf O Hf Hf Hf O O O Hf O O O O O O Hf O Hf O O O O O O Hf Hf O O O Hf O O O O Hf Hf Ho O O O O Ho O O O Ho O O Ho O O O Gd Ho Ho Gd", "tags": "10110000110111101011100100001110110111110001000101110100000011100101001011211212112221121211122221221211121222221122222121121111121221211112221211111111111111111111", "positions_angstrom": [[5.892, 7.006, 9.914], [8.443, 6.073, 7.798], [9.958, 1.55, 14.284], [6.554, 5.468, 12.123], [9.724, 2.888, 8.279], [2.887, 0.908, 7.984], [4.263, 3.494, 6.952], [10.034, 6.24, 5.788], [0.886, 9.122, 10.016], [0.68, 3.155, 12.295], [4.219, 4.968, 6.285], [9.524, 6.481, 10.373], [3.272, 1.902, 9.244], [4.764, 4.963, 10.151], [3.451, 7.202, 13.405], [7.697, 0.242, 5.809], [1.442, 1.899, 11.743], [8.454, 5.959, 6.165], [7.456, 0.744, 13.984], [2.615, 7.304, 12.051], [3.712, 2.5, 13.646], [3.634, 6.554, 8.146], [2.22, 6.694, 5.982], [2.021, 2.163, 10.244], [1.938, 1.7, 6.897], [7.77, 4.581, 5.574], [6.352, 8.117, 6.068], [4.83, 7.526, 5.924], [4.884, 2.642, 12.517], [5.287, 1.489, 11.428], [8.615, 1.054, 11.906], [3.028, 2.708, 6.196], [8.914, 8.722, 8.883], [8.898, 5.488, 9.24], [8.655, 2.882, 7.092], [9.07, 1.889, 9.426], [7.528, 4.824, 9.797], [8.473, 5.866, 15.71], [4.138, 1.515, 14.896], [7.967, 1.239, 10.414], [7.491, 9.409, 8.452], [9.236, 10.458, 5.365], [0.541, 7.594, 7.883], [0.73, 9.424, 11.585], [6.641, 9.567, 5.336], [3.904, 3.24, 8.544], [10.012, 4.357, 8.914], [6.638, 2.097, 10.736], [6.643, 8.289, 7.651], [4.338, 6.464, 9.611], [8.566, 1.816, 13.455], [2.182, 8.924, 12.146], [7.672, 0.173, 7.443], [10.047, 8.421, 12.147], [0.144, 10.117, 7.65], [0.609, 8.67, 5.482], [5.844, 3.1, 6.78], [0.024, 8.908, 8.731], [0.727, 7.261, 6.282], [7.322, 1.73, 5.257], [10.122, 6.722, 11.88], [2.659, 1.487, 12.824], [3.357, 7.196, 10.641], [1.306, 0.767, 5.725], [0.179, 10.134, 6.02], [6.274, 5.487, 10.581], [0.671, 2.4, 7.698], [1.237, 6.476, 11.927], [3.73, 6.478, 6.549], [7.495, 7.1, 5.523], [4.356, 1.183, 10.151], [7.357, 3.101, 6.163], [7.754, 2.176, 16.302], [9.85, 5.713, 19.63], [7.072, 7.455, 22.848], [8.577, 2.505, 17.957], [-0.248, 7.331, 17.538], [8.22, 2.205, 23.276], [9.796, 9.32, 15.986], [8.546, 3.956, 21.463], [9.968, 2.236, 19.676], [1.856, 10.758, 17.34], [2.97, 5.701, 23.274], [0.572, 3.952, 21.27], [0.533, 9.204, 23.229], [5.771, 0.434, 19.216], [0.732, 0.44, 19.111], [8.222, 9.203, 23.276], [0.79, 3.999, 19.214], [5.821, 3.957, 21.264], [7.533, 5.429, 13.828], [0.433, 0.477, 15.725], [5.6, 3.833, 18.989], [7.073, 3.955, 22.85], [2.976, 9.208, 23.273], [5.78, 9.206, 23.218], [4.412, 9.207, 21.743], [4.357, 3.574, 17.4], [9.664, 9.205, 21.754], [2.975, 2.205, 23.272], [1.638, 9.776, 14.746], [3.292, 3.955, 21.455], [9.897, 9.275, 19.562], [5.251, 10.557, 12.199], [3.061, 3.879, 14.097], [3.296, 7.456, 21.463], [4.598, 0.546, 17.463], [4.412, 2.207, 21.743], [7.075, 0.454, 22.85], [0.531, 2.206, 23.231], [9.663, 2.206, 21.755], [1.825, 3.954, 22.853], [8.761, 9.155, 17.797], [1.283, 5.639, 15.037], [8.545, 7.458, 21.458], [5.775, 5.706, 23.22], [1.825, 7.455, 22.854], [5.822, 7.454, 21.262], [0.574, 7.458, 21.269], [5.11, 5.716, 19.561], [3.295, 0.458, 21.456], [6.989, 1.992, 19.018], [8.226, 3.389, 13.567], [1.83, 0.454, 22.855], [4.581, 2.162, 19.695], [5.983, 7.62, 19.15], [1.9, 2.365, 18.764], [1.544, 2.332, 15.848], [7.234, 9.718, 16.69], [0.528, 5.709, 23.222], [7.451, 4.374, 18.246], [8.218, 5.708, 23.273], [4.409, 5.704, 21.745], [3.092, 2.041, 17.126], [5.779, 2.208, 23.217], [4.614, 9.172, 19.615], [5.782, 5.714, 14.917], [8.866, 5.682, 17.601], [7.147, 9.447, 19.233], [8.548, 0.455, 21.464], [0.574, 0.454, 21.274], [5.823, 0.454, 21.264], [0.843, 7.297, 19.239], [9.659, 5.708, 21.749], [3.533, 5.836, 15.16], [5.465, 9.336, 14.605], [10.061, 3.976, 17.583], [7.667, 7.294, 18.0], [5.059, 7.67, 17.441], [3.377, 9.065, 17.625], [1.859, 9.016, 19.172], [2.61, 7.603, 16.274], [9.774, 0.684, 17.688], [0.68, 7.638, 15.442], [1.888, 5.644, 19.017], [7.493, 7.543, 13.723], [0.65, 3.775, 14.338], [0.61, 0.487, 11.771], [9.465, 5.849, 13.019], [7.299, 10.258, 9.908], [7.077, 9.416, 12.824], [3.582, 9.869, 13.723], [6.22, 0.806, 15.731], [6.574, 7.672, 15.762]]}, "notes_on_the_results": {"known_limit": "Where our DFT code holds a lanthanide's 4f shell in the core, it uses pslibrary's PAW files with an added f projector. That projector was set by agreement with VASP, so a repeat in VASP isn't wholly independent. "}, "run_times": ["melt and quench of 2 cells with the learned potential PET-MAD, 64 runs (164 atoms): 2,476 to 5,236 s each on 4 vCPUs (AMD EPYC, Intel Xeon).", "r²SCAN relaxation in VASP, 128 runs (164 atoms): 1,748 to 6,874 s each on 16 vCPUs (AMD EPYC, Intel Xeon).", "HSE06 single point in VASP, 4 runs (164 atoms): 1,313 to 2,103 s each on 16 vCPUs (AMD EPYC, Intel Xeon)."]}